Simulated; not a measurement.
{"formula": "Hf2Ti3Cu2", "space_group": "R3m", "property": "magnetic ground state among collinear orders", "method": {"name": "r²SCAN", "program": "dft", "known_error": "On metals with no moment on V to Ni or in an f shell in our tests, it told rightly whether a magnet has a net moment or is an antiferromagnet in 4 of 7, gave moments to 7 of 18 that have no magnetic order, and made weak magnets' moments several times too large. Its competing phases and elements may have used any of our builds. Put on one zero, their energies agreed within 0.13 meV per atom in nine of ten, but about one magnetic run in fifty ended in another state."}, "notes": ["The moments are spins alone, and a site's is that within a sphere whose radius is about 0.4 of its atom's shortest bond.", "A label such as Hf1 counts that element's sites, in the structure's order.", "The values with spin–orbit coupling rest on a further run, with no atom moved and the spins started along c. All the others leave it out.", "r²SCAN can give a metal moments that are too large, or that the real one lacks, and can choose the wrong order."], "caution": "Some of these results are doubtful; see the notes after them.", "structure": {"cell": {"a": 4.558, "c": 19.807}, "sites": [["Hf", "3a", 0, 0, 0], ["Hf", "3a", 0, 0, 0.4317], ["Ti", "3a", 0, 0, 0.1671], ["Ti", "3a", 0, 0, 0.5775], ["Ti", "3a", 0, 0, 0.8485], ["Cu", "3a", 0, 0, 0.2938], ["Cu", "3a", 0, 0, 0.7159]], "relaxed_in": "r²SCAN", "starting_structure": "a calculated one from the Open Quantum Materials Database"}, "values": {"magnetic_order": "antiferromagnetic", "kind_of_order_is_decided_in_this_method": true, "net_moment_μB_per_formula_unit": 0.0, "site_moments_μB": {"Hf1": [0.2, -0.2], "Hf2": [0.1, -0.1], "Ti1": [0.42, -0.42], "Ti2": [0.6, -0.6], "Ti3": [0.2, -0.2], "Cu1": [0.05, -0.05], "Cu2": [0.04, -0.04]}, "with_spin_orbit": {"sizes_of_spin_moments_μB": {"Hf": 0.15, "Ti": {"from": 0.19, "to": 0.6}}}, "without_it_on_the_same_k_points": {"sizes_of_spin_moments_μB": {"Hf": {"from": 0.1, "to": 0.2}, "Ti": {"from": 0.19, "to": 0.6}}}, "list_of_orders": [{"order": "the ground state's order (spins opposed in all of the Ti1–Ti2 pairs at 3.02 Å, none of the Hf1–Ti1 pairs at 3.36 Å, none of the Ti2–Ti2 pairs at 4.55 Å and all at 7.12 Å)", "energy_meV_per_magnetic_atom": -8.3}, {"order": "spins opposed in all of the Ti1–Ti2 pairs at 3.02 Å, all of the Hf1–Ti1 pairs at 3.36 Å, none of the Ti2–Ti2 pairs at 4.55 Å and none at 7.12 Å", "energy_meV_per_magnetic_atom": 0}, {"order": "spins opposed in 2/3 of the Ti2–Ti2 pairs at 4.55 Å and 1/3 at 7.12 Å (0.1 μB on Hf and 0.3 μB on only half of the Ti)", "energy_meV_per_magnetic_atom": 12.6}]}, "ground_state": {"method": "r²SCAN", "program": "dft", "energy_above_hull_meV_per_atom": 87}, "notes_on_the_results": {"notes": ["By their coarse meshes of k-points, the list's energies can be several meV off.", "Spins are opposed in all of the Ti1–Ti2 pairs at 3.04 Å. The spins form (001) layers 1.5 to 5.1 Å apart, two up and two down.", "This is the lowest state found from 17 collinear starts. The list's distances and energies, per magnetic atom, are from rougher runs with fewer k-points, on the structure relaxed from parallel spins. With the two compared states relaxed and with the full k-points, this state lies 9.4 meV per magnetic atom below the state that parallel spins led to. Some spins of a parallel start turned over by themselves, so there is no relaxed parallel state to compare with. The list leaves out further states, from +13.8 up. The atoms that count as magnetic here are 2/3 of the Ti."]}}